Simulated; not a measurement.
{"formula": "Ca4Sb2O", "space_group": "I4/mmm", "property": "point defect", "of": {"defect": "C on Sb's site"}, "method": {"name": "HSE06 supercell at one k-point, with the atoms held where r²SCAN+rVV10 left them after a search in PBEsol, and corrected for its size", "program": "VASP 6.6.1, with our DFT code for the band gap and the permittivities, and pydefect 0.10.1 for the correction"}, "notes": ["Charges from +1 to −1 were calculated, in a supercell of 49 atoms whose images lie 10.4 Å apart. There, at one mean-value k-point, away from Γ, VASP relaxed nine defect structures with PBEsol, and then, with r²SCAN+rVV10, the best at each charge that the defect held. A relaxation stops, often at its first step in the second functional, once it is predicted to gain under 4 meV more in the first or 8 meV in the second, and that gain is counted. One that runs out of steps may have up to 50 meV left. The size correction (after Kumagai and Oba) uses a static permittivity of 17 to 33 by axis.", "Each charge's spin was chosen at a k-point that splits degenerate levels, and in PBEsol unless another came close there, so a higher one may be the true one. Only the nearest neighbours are listed, so longer bonds may be left out.", "The remaining notes are on the crystal's structure and ground state.", "The gap in r²SCAN+rVV10 is typically 20 to 30% too narrow, by our tests.", "With spin–orbit coupling a gap in r²SCAN+rVV10 is usually too narrow, so it needn't be nearer the real one than the gap without."], "values": {"host_band_gap_eV": 1.54, "stable_charges": [1, 0, -1], "transition_levels": [{"charges": "+1/0", "above_valence_band_eV": 0.12, "below_conduction_band_eV": 1.42}, {"charges": "0/-1", "above_valence_band_eV": 0.53, "below_conduction_band_eV": 1.02}]}, "structure": {"cell": {"a": 4.668, "c": 16.212}, "sites": [["Ca", "4c", 0, 0.5, 0], ["Ca", "4e", 0, 0, 0.1651], ["Sb", "4e", 0, 0, 0.3607], ["O", "2a", 0, 0, 0]], "relaxed_in": "r²SCAN+rVV10", "starting_structure": "a measured one from the Crystallography Open Database"}, "ground_state": {"method": "r²SCAN+rVV10", "program": "our DFT code", "energy_above_hull_meV_per_atom": 0, "magnetic_order": "none"}, "notes_on_the_results": {"notes": ["VASP then ran HSE06 on four of the defect's structures and on the perfect cell, with the atoms held. Those are the states that were stable in r²SCAN or might become so, and the hybrid hasn't tested any other charge. The valence-band top is the perfect cell's highest level, moved by r²SCAN's step from its k-point to the true top, and the gap of 1.5 eV is HSE06's by our DFT code. These values leave out spin–orbit coupling, which narrows the ground state's gap by 0.18 eV.", "As the Fermi level rises through the gap, the defect's charge goes from +1 to 0, then −1. (+1/0) lies 0.12 eV above the valence-band top and 1.42 eV below the conduction-band bottom. (0/−1) lies 0.53 eV above the valence-band top and 1.02 eV below the conduction-band bottom.", "Counting from the valence-band top, the study from r²SCAN+rVV10's energies, in the same gap, has (+1/0) at 0.01 eV; (0/−1) at 0.46 eV.", "At a charge of −1, it has 9 Ca at 2.58 to 3.51 Å, where Sb had 9 Ca at 3.17 to 3.33 Å, and lies 0.5 Å off the site, and one Ca atom has moved 1.0 Å towards the defect's site. At a charge of 0, with one unpaired electron and 72% of the atoms' spin on one C, it has 8 Ca at 2.57 to 3.51 Å, where Sb had 9 Ca at 3.17 to 3.33 Å (of which 1 Ca is now 3.53 Å away), and lies 0.4 Å off the site, and one Ca atom has moved 1.0 Å towards the defect's site. At a charge of +1, with two unpaired electrons and 75% of the atoms' spin on one C, it has 7 Ca at 2.81 to 3.52 Å, where Sb had 9 Ca at 3.17 to 3.33 Å (of which 2 Ca are now 3.53 to 3.58 Å away), and lies 0.4 Å off the site, and one Ca atom has moved 0.7 Å towards the defect's site."], "on_the_method": {"known_error": "Only two deep acceptors' levels were checked, which were 0.06 and 0.13 eV deeper than measured."}}, "run_times": {"this_property": ["Our DFT code, r²SCAN single point, 2 runs (7 atoms): 6 s (75 k-points) and 7 s (243 k-points) on 4 vCPUs (Intel Xeon Platinum 8488C).", "Our DFT code, r²SCAN single point with band energies, 5 runs (7 atoms, 75 k-points): from 4 s (bands at 5 k-points) to 8 s (bands at 55 k-points) on 4 vCPUs, summing to 29 s.", "Our DFT code, HSE06 single point with band energies (7 atoms, 147 k-points, bands at 2 k-points): 58 s on 16 vCPUs (AMD EPYC).", "Our DFT code, r²SCAN single point with band energies (7 atoms, 147 k-points, bands at 4 k-points): 7 s on 4 vCPUs (AMD EPYC).", "Our DFT code, r²SCAN DFPT Γ-point phonons, permittivity and Born charges with their ground state (7 atoms, 100 k-points, 600-point k-mesh for the density and further k-points of its own for the field's response): 37 s on 16 vCPUs (AMD EPYC).", "pydefect, finite-size charge corrections, 15 runs: 2 to 4 s each on 4 vCPUs, summing to 41 s.", "Its runs, timed or not, include those on the perfect crystal, and the semilocal search for the defect's structures."]}}